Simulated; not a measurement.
{"formula": "Gd3Y13O24", "space_group": "P1", "property": "dielectric response", "method": {"name": "r²SCAN finite displacements for the vibrations and the Born charges, by forces and Berry phases, and HSE06 perturbation theory for the electronic permittivity, at 0 K, in its magnetic order", "program": "dft", "known_error": "In our tests of this method on magnetic insulators in which HSE06 gave a value, most of them with a U, the electronic permittivity was typically 5% from the measured one (12 crystals, whose mean errors reached 10%), and the static one typically 7% (15, many measured at room temperature, whose mean errors reached 21%)."}, "notes": ["Perturbation theory here doesn't take r²SCAN with spin, so the electronic permittivity is HSE06's, on the same structure.", "The indices and the reflectance, at normal incidence, hold well below the gap and above the vibrations, and the polarisability is by Clausius and Mossotti's relation. A single permittivity is a mean over directions, and the single index and the reflectance follow from the mean electronic permittivity. The principal indices are listed lowest first, and the birefringence is their spread.", "Tensors have x along a and y in the plane of a and b, and a Born tensor is that of the atom at its site's listed position, with a row for each direction of the field. An element's sites are numbered in the structure's order.", "The listed frequencies are harmonic, at Γ and transverse, with each degenerate set given once. Stability away from Γ wasn't calculated.", "The static permittivity is for a cell that keeps its shape, so it leaves out any part from a piezoelectric strain.", "The remaining notes are on the crystal's structure and ground state.", "The gap in r²SCAN is typically 20 to 30% too narrow, by our tests.", "r²SCAN can choose the wrong magnetic order, or give one to a crystal that really has none."], "caution": "The crystal's structure or ground state is in some doubt; see the notes after the results.", "values": {"static_permittivity": 12.8, "electronic_permittivity": 3.59, "ionic_permittivity": 9.26, "refractive_index": 1.89, "principal_refractive_indices": [1.893, 1.894, 1.894], "birefringence": 0.001, "reflectance_below_the_gap": 0.095, "electronic_polarisability_Å3_per_formula_unit": 66.7, "static_permittivity_tensor": [[12.8, 0, 0], [0, 12.9, 0], [0, 0, 12.9]], "electronic_permittivity_tensor": [[3.58, 0, 0], [0, 3.59, 0], [0, 0, 3.59]], "born_charges_e": [{"site": "Gd1", "mean": 3.71, "tensor": [[3.42, -0.18, -0.02], [-0.13, 3.95, 0.32], [0, 0.35, 3.75]]}, {"site": "Gd2", "mean": 3.71, "tensor": [[3.43, 0.08, -0.15], [0.07, 4.13, -0.26], [-0.12, -0.23, 3.56]]}, {"site": "Gd3", "mean": 3.71, "tensor": [[3.46, 0.08, 0.16], [0.05, 3.53, -0.09], [0.11, -0.07, 4.15]]}, {"site": "Y1", "mean": 3.63, "tensor": [[3.84, 0.22, 0.18], [0.26, 3.52, 0.17], [0.15, 0.16, 3.54]]}, {"site": "Y2", "mean": 3.63, "tensor": [[3.88, 0.05, -0.31], [0.03, 3.35, -0.11], [-0.33, -0.14, 3.67]]}, {"site": "Y3", "mean": 3.64, "tensor": [[3.85, -0.27, 0.1], [-0.27, 3.69, -0.07], [0.15, -0.08, 3.37]]}, {"site": "Y4", "mean": 3.79, "tensor": [[4.09, -0.22, -0.37], [-0.14, 3.9, -0.53], [-0.38, -0.52, 3.37]]}, {"site": "Y5", "mean": 3.79, "tensor": [[4.09, 0.43, -0.01], [0.4, 3.05, 0.03], [0.07, 0.03, 4.22]]}, {"site": "Y6", "mean": 3.63, "tensor": [[3.9, -0.29, 0.13], [-0.28, 3.66, -0.09], [0.14, -0.12, 3.33]]}, {"site": "Y7", "mean": 3.63, "tensor": [[3.88, 0.03, -0.29], [0, 3.35, -0.06], [-0.29, -0.08, 3.67]]}, {"site": "Y8", "mean": 3.63, "tensor": [[3.92, 0.26, 0.19], [0.26, 3.49, 0.22], [0.18, 0.19, 3.48]]}, {"site": "Y9", "mean": 3.63, "tensor": [[3.39, 0.09, -0.12], [0.08, 3.96, -0.22], [-0.08, -0.21, 3.55]]}, {"site": "Y10", "mean": 3.63, "tensor": [[3.41, -0.15, 0], [-0.12, 3.8, 0.31], [-0.03, 0.33, 3.69]]}, {"site": "Y11", "mean": 3.63, "tensor": [[3.37, 0.08, 0.13], [0.06, 3.42, -0.12], [0.12, -0.1, 4.1]]}, {"site": "Y12", "mean": 3.79, "tensor": [[4.09, -0.21, 0.37], [-0.26, 3.95, 0.49], [0.32, 0.5, 3.31]]}, {"site": "Y13", "mean": 3.78, "tensor": [[2.85, 0, 0], [0, 4.24, 0.03], [0, -0.03, 4.24]]}, {"site": "O1", "mean": -2.45, "tensor": [[-2.4, -0.22, -0.09], [-0.19, -2.54, -0.15], [-0.13, -0.26, -2.41]]}, {"site": "O2", "mean": -2.45, "tensor": [[-2.2, -0.02, -0.01], [0.04, -2.45, 0.24], [-0.09, 0.29, -2.72]]}, {"site": "O3", "mean": -2.47, "tensor": [[-2.41, 0, 0.29], [-0.04, -2.25, 0.12], [0.27, 0.02, -2.76]]}, {"site": "O4", "mean": -2.49, "tensor": [[-2.5, 0.27, 0.07], [0.37, -2.68, -0.25], [0.06, -0.19, -2.28]]}, {"site": "O5", "mean": -2.47, "tensor": [[-2.73, -0.28, 0.09], [-0.19, -2.37, 0.02], [0.03, 0.02, -2.3]]}, {"site": "O6", "mean": -2.48, "tensor": [[-2.41, 0.26, -0.14], [0.27, -2.72, 0.25], [-0.1, 0.15, -2.32]]}, {"site": "O7", "mean": -2.44, "tensor": [[-2.2, 0.03, 0], [0.06, -2.4, -0.26], [0.07, -0.23, -2.73]]}, {"site": "O8", "mean": -2.47, "tensor": [[-2.42, -0.06, -0.25], [-0.12, -2.21, -0.09], [-0.34, -0.02, -2.79]]}, {"site": "O9", "mean": -2.44, "tensor": [[-2.23, 0, 0.03], [-0.1, -2.85, -0.03], [0.02, 0.02, -2.26]]}, {"site": "O10", "mean": -2.45, "tensor": [[-2.19, -0.01, 0.02], [-0.1, -2.86, -0.04], [0.01, 0, -2.29]]}, {"site": "O11", "mean": -2.46, "tensor": [[-2.49, -0.07, -0.23], [-0.13, -2.19, -0.06], [-0.3, 0.01, -2.68]]}, {"site": "O12", "mean": -2.45, "tensor": [[-2.21, 0.02, -0.01], [0.06, -2.41, -0.27], [0.08, -0.22, -2.71]]}, {"site": "O13", "mean": -2.44, "tensor": [[-2.43, 0.21, -0.12], [0.23, -2.61, 0.25], [-0.08, 0.15, -2.27]]}, {"site": "O14", "mean": -2.44, "tensor": [[-2.73, -0.3, 0.04], [-0.21, -2.29, -0.02], [-0.02, -0.03, -2.31]]}, {"site": "O15", "mean": -2.44, "tensor": [[-2.41, 0.21, 0.06], [0.3, -2.59, -0.24], [0.05, -0.17, -2.33]]}, {"site": "O16", "mean": -2.45, "tensor": [[-2.43, -0.01, 0.24], [-0.06, -2.18, 0.1], [0.24, 0.01, -2.73]]}, {"site": "O17", "mean": -2.47, "tensor": [[-2.44, -0.23, -0.18], [-0.2, -2.57, -0.27], [-0.21, -0.36, -2.4]]}, {"site": "O18", "mean": -2.44, "tensor": [[-2.22, -0.02, -0.03], [0.03, -2.42, 0.23], [-0.1, 0.28, -2.68]]}, {"site": "O19", "mean": -2.47, "tensor": [[-2.73, 0.23, 0.21], [0.12, -2.35, -0.03], [0.15, -0.03, -2.32]]}, {"site": "O20", "mean": -2.45, "tensor": [[-2.74, 0.09, -0.31], [0.09, -2.31, -0.01], [-0.21, -0.02, -2.31]]}, {"site": "O21", "mean": -2.47, "tensor": [[-2.42, -0.18, 0.18], [-0.22, -2.6, 0.25], [0.27, 0.3, -2.39]]}, {"site": "O22", "mean": -2.46, "tensor": [[-2.49, -0.17, 0.17], [-0.21, -2.55, 0.19], [0.26, 0.26, -2.35]]}, {"site": "O23", "mean": -2.46, "tensor": [[-2.72, 0.09, -0.26], [0.1, -2.31, 0.05], [-0.14, 0.04, -2.34]]}, {"site": "O24", "mean": -2.44, "tensor": [[-2.73, 0.18, 0.24], [0.09, -2.27, 0.01], [0.19, 0, -2.33]]}], "infrared_active_frequencies_cm-1": [104, 105, 107, 108, 111, 115, 117, 122, 123, 125, 128, 129, 147, 149, 150, 150, 153, 157, 158, 163, 164, 167, 170, 173, 176, 179, 185, 186, 190, 191, 213, 215, 218, 223, 226, 228, 231, 232, 234, 234, 235, 239, 283, 283, 284, 287, 289, 289, 303, 308, 309, 310, 311, 312, 313, 316, 317, 317, 321, 321, 322, 323, 323, 340, 340, 342, 343, 343, 344, 347, 348, 353, 353, 355, 356, 370, 370, 372, 373, 373, 386, 386, 387, 388, 389, 401, 404, 404, 415, 426, 426, 428, 430, 445, 446, 447, 455, 455, 458, 471, 472, 475, 507, 524, 524, 524, 552, 552, 552, 558, 565, 565, 580, 580, 586, 587, 587], "permittivity_that_each_adds": [0.0, 0.0, 0.0, 0.0, 0.0, 0.0, 0.0, 0.0, 0.0, 0.0, 0.0, 0.0, 0.0, 0.0, 0.0, 0.0, 0.0, 0.0, 0.01, 0.01, 0.03, 0.01, 0.01, 0.01, 0.01, 0.01, 0.01, 0.01, 0.0, 0.0, 0.01, 0.01, 0.0, 0.01, 0.02, 0.02, 0.03, 0.02, 0.03, 0.02, 0.01, 0.0, 0.59, 0.72, 0.3, 1.07, 0.54, 0.47, 0.09, 0.07, 0.1, 0.04, 0.28, 0.27, 0.26, 0.01, 0.0, 0.04, 0.28, 0.32, 0.31, 0.07, 0.11, 0.03, 0.01, 0.01, 0.01, 0.0, 0.0, 0.0, 0.0, 0.45, 0.5, 0.83, 0.85, 0.0, 0.01, 0.0, 0.0, 0.0, 0.0, 0.0, 0.0, 0.0, 0.0, 0.03, 0.02, 0.02, 0.0, 0.0, 0.0, 0.0, 0.0, 0.01, 0.01, 0.02, 0.0, 0.0, 0.0, 0.0, 0.0, 0.0, 0.0, 0.0, 0.0, 0.0, 0.03, 0.03, 0.03, 0.0, 0.0, 0.0, 0.0, 0.0, 0.0, 0.0, 0.0], "other_optical_frequencies_cm-1": [], "highest_polar_longitudinal_frequency_cm-1": 623}, "structure": {"cell": {"a": 9.208, "b": 9.224, "c": 9.224, "alpha": 109.5, "beta": 109.43, "gamma": 109.44}, "sites": [["Gd", "1a", 0, 0, 0], ["Gd", "1a", 0.0318, 0.2173, 0.7483], ["Gd", "1a", 0.8128, 0.5308, 0.781], ["Y", "1a", 0.0321, 0.7165, 0.2502], ["Y", "1a", 0.0654, 0.5007, 0.5638], ["Y", "1a", 0.2506, 0.4686, 0.2832], ["Y", "1a", 0.2818, 0.2492, 0.5306], ["Y", "1a", 0.283, 0.7504, 0.032], ["Y", "1a", 0.3153, 0.0322, 0.7806], ["Y", "1a", 0.4981, 0.998, 0.4976], ["Y", "1a", 0.5309, 0.7827, 0.8137], ["Y", "1a", 0.532, 0.2816, 0.3131], ["Y", "1a", 0.564, 0.4995, 0.0642], ["Y", "1a", 0.7483, 0.966, 0.2804], ["Y", "1a", 0.7813, 0.25, 0.0333], ["Y", "1a", 0.781, 0.7483, 0.5294], ["O", "1a", 0.0104, 0.218, 0.4856], ["O", "1a", 0.0111, 0.4893, 0.303], ["O", "1a", 0.0216, 0.2639, 0.0031], ["O", "1a", 0.0462, 0.4827, 0.8028], ["O", "1a", 0.0523, 0.9752, 0.7678], ["O", "1a", 0.0555, 0.7918, 0.046], ["O", "1a", 0.239, 0.9784, 0.4994], ["O", "1a", 0.2533, 0.2109, 0.2636], ["O", "1a", 0.2722, 0.7823, 0.7928], ["O", "1a", 0.2931, 0.7178, 0.2705], ["O", "1a", 0.316, 0.2917, 0.8008], ["O", "1a", 0.3244, 0.5205, 0.5638], ["O", "1a", 0.51, 0.7068, 0.0203], ["O", "1a", 0.5111, 0.5209, 0.2916], ["O", "1a", 0.5206, 0.0198, 0.2592], ["O", "1a", 0.5413, 0.2381, 0.0624], ["O", "1a", 0.5499, 0.2773, 0.5705], ["O", "1a", 0.5543, 0.0116, 0.7608], ["O", "1a", 0.7369, 0.7383, 0.7567], ["O", "1a", 0.7476, 0.9854, 0.5387], ["O", "1a", 0.7709, 0.4772, 0.9921], ["O", "1a", 0.7889, 0.0208, 0.0728], ["O", "1a", 0.8126, 0.5091, 0.5171], ["O", "1a", 0.8237, 0.7601, 0.3023]], "relaxed_in": "r²SCAN", "starting_structure": "a calculated one from the Materials Project"}, "ground_state": {"method": "r²SCAN", "program": "dft", "energy_above_hull_meV_per_atom": 1, "magnetic_order": "ferrimagnetic", "kind_of_order_is_decided_in_this_method": false}, "notes_on_the_results": {"notes": ["Of the 9.26 that the ions add to the mean permittivity, 1.07 comes from the vibration at 287 cm⁻¹ (kinetic energy 82% O and 17% Y), 0.85 from that at 356 cm⁻¹ (89% O and 10% Y) and 0.83 from that at 355 cm⁻¹ (89% O and 10% Y). The lowest vibration that adds 0.1 or more is at 283 cm⁻¹ (50% Y and 42% O), and adds 0.59. The polar vibrations' mean frequency, weighted by what each adds and taken over inverse squares, is 308 cm⁻¹. That leaves out those under 167 cm⁻¹, which together add only 0.10.", "The lowest optical vibration's kinetic energy is 63% Gd and 30% Y, and the highest one's 96% O.", "For comparison, the crystal was relaxed again and calculated wholly in PBEsol. Its volume there is 2.0% smaller. Its gap on the k-mesh is then 3.59 eV. That gives a mean electronic permittivity of 4.16 and a static one of 13.8, with the lowest vibration at 102 cm⁻¹. That relaxation, and any run in PBEsol with phonons or Berry phases, count in this record's times, but not in its values.", "The remaining notes are on the crystal's structure and ground state.", "The magnetic order is undecided, since the lowest states are too close to rank with confidence."]}, "run_times": {"this_property": ["r²SCAN finite-difference Γ-point phonons with their ground state (40 atoms, 3×3×3 k-mesh, spin-polarised): 2.6 h on 16 vCPUs (Intel Xeon).", "r²SCAN single point with Berry-phase polarisation, 241 runs (40 atoms, 3×3×3 k-mesh, spin-polarised): 32 s to 2.7 min each on 16 vCPUs, summing to 4.9 h.", "HSE06 single point (40 atoms, 8 k-points, spin-polarised): 2.0 min on 16 vCPUs (Intel Xeon).", "HSE06 DFPT permittivity and Born charges with their ground state (40 atoms, 8 k-points, further k-points of its own for the field's response, spin-polarised): 17 min on 32 vCPUs (Intel Xeon).", "PBEsol single point, 2 runs (40 atoms, spin-polarised): 56 s (3×3×3 k-mesh) and 89 s (4×4×4 k-mesh) on 16 vCPUs (Intel Xeon).", "PBEsol relaxation (40 atoms, 3×3×3 k-mesh, spin-polarised, 6 steps): 77 s on 16 vCPUs (Intel Xeon).", "PBEsol single point with band energies, 3 runs (40 atoms, 4×4×4 k-mesh, spin-polarised): from 2.4 min (bands at 22 k-points) to 3.9 min (bands at 82 k-points) on 16 vCPUs (Intel Xeon), summing to 9.3 min.", "PBEsol DFPT Γ-point phonons, permittivity and Born charges with their ground state (40 atoms, 3×3×3 k-mesh, further k-points of its own for the field's response, spin-polarised): 52 min on 16 vCPUs (Intel Xeon).", "Together these used 147 vCPU-hours."]}}